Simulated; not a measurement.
{"formula": "Sc2Ti2O5S2", "space_group": "I4/mmm", "property": "relaxed structure and formation energy", "method": {"name": "r²SCAN", "program": "dft", "known_error": "On oxides and halides in our tests, it missed measured formation enthalpies by 0.07 eV per atom and volumes by 1% on average. Its competing phases and elements may have used any of our builds. Put on one zero, their energies agreed within 0.13 meV per atom in nine of ten, but about one magnetic run in fifty ended in another state."}, "notes": ["A learned potential took the relaxation's first steps, and DFT finished it. No distortion of lower symmetry was looked for, except any that an order of spins or orbitals brings, so the crystal may be unstable against one.", "The hull is built from a list of measured and predicted phases of these elements, in the same method. Most of those were relaxed by a learned potential and then loosely by DFT, which in a few left the potential's cell as it was.", "In our tests the cohesive energies of 22 transition metals missed by 0.4 eV per atom on average, and a compound carries its elements' errors in proportion.", "A label such as O1 counts that element's sites, in the structure's order.", "Our list of phases has no other structure of this formula, so none was compared."], "structure": {"cell": {"a": 3.661, "c": 22.464}, "sites": [["Sc", "4e", 0, 0, 0.3312], ["Ti", "4e", 0, 0, 0.0803], ["O", "2a", 0, 0, 0], ["O", "8g", 0, 0.5, 0.1046], ["S", "4e", 0, 0, 0.2088]], "relaxed_in": "r²SCAN", "before_relaxation": {"source": "a calculated one from the Alexandria database", "space_group": "I4/mmm", "cell": {"a": 3.689, "c": 22.557}, "sites": [["Sc", "4e", 0, 0, 0.3306], ["Ti", "4e", 0, 0, 0.0807], ["O", "2a", 0, 0, 0], ["O", "8g", 0, 0.5, 0.1051], ["S", "4e", 0, 0, 0.2094]]}}, "values": {"formation_energy_eV_per_atom": -3.018, "energy_above_hull_meV_per_atom": 64, "cohesive_energy_eV_per_atom": 6.43, "band_gap_eV": 0.85, "gap_is_direct": true, "least_direct_gap_eV": 0.85, "density_g_per_cm3": 3.64, "volume_Å3_per_atom": 13.69, "magnetic_order": "none", "dimensions_of_bonding": 3, "is_polar": false, "nearest_neighbours_Å": {"Ti–O": 1.8, "Sc–O": 2.33, "Sc–S": 2.74}, "neighbours": {"Sc": "4 O at 2.33 Å and 5 S (4 at 2.74 and 1 at 2.75 Å)", "Ti": "5 O (1 at 1.80 and 4 at 1.91 Å) and 1 S at 2.89 Å", "O1": "2 Ti at 1.80 Å (180° apart)", "O2": "2 Ti at 1.91 Å (147° apart) and 2 Sc at 2.33 Å", "S": "5 Sc (4 at 2.74 and 1 at 2.75 Å) and 1 Ti at 2.89 Å"}, "shortest_distances_of_other_pairs_Å": {"Sc–Ti": 3.26, "Ti–Ti": 3.61, "Sc–Sc": 3.66}, "lowest_mixture_of_other_formulas": [{"formula": "Sc2O2S", "space_group": "P6_3/mmc", "share_of_atoms": 0.455, "formation_energy_eV_per_atom": -3.338, "structure_is_from": "the Materials Project"}, {"formula": "TiO2", "space_group": "I4_1/amd", "share_of_atoms": 0.409, "formation_energy_eV_per_atom": -3.326, "structure_is_from": "the Materials Project"}, {"formula": "TiS2", "space_group": "P-3m1", "share_of_atoms": 0.136, "formation_energy_eV_per_atom": -1.498, "structure_is_from": "the Materials Project"}], "energy_above_that_mixture_meV_per_atom": 64}, "notes_on_the_results": {"notes": ["Through its 4 O and 5 S, Sc shares faces with 4 Sc and 4 Ti, edges with 4 Sc, and corners with 4 Sc and 1 Ti. Through its 5 O and 1 S, Ti shares faces with 4 Sc, and corners with 1 Sc and 5 Ti (Ti–O–Ti 147 to 180°).", "The formation energy is relative to hcp Sc (ferromagnetic in r²SCAN, unlike the real metal; the moments lower that metal by about 40 meV per Sc atom), ω-Ti (lower in r²SCAN than its usual form), O₂ molecules and orthorhombic S₈.", "The TiO₂ in the mixture lies 14 meV per atom below its usual form, which is in space group P4_2/mnm (COD 9001681).", "No moments survive from a start with parallel spins.", "The band gap is direct, at Γ.", "At its size, the gap in r²SCAN is typically 20 to 40% too narrow, by our tests, and can be under half the real one."]}, "run_times": {"relaxation_and_ground_state": ["The learned potential PET-MAD, first guess at the structure, which DFT may not use (11 atoms): 15 s on 4 vCPUs (AMD EPYC).", "r²SCAN single point, 3 runs (11 atoms): from 10 s (256 k-points) to 14 s (392 k-points) on 4 vCPUs (AMD EPYC), summing to 35 s.", "r²SCAN relaxation (11 atoms, 128 k-points, 5 steps): 14 s on 4 vCPUs (AMD EPYC).", "r²SCAN single point with band energies, 2 runs (11 atoms, 144 k-points): 8 s (bands at 3 k-points) and 22 s (bands at 127 k-points) on 4 vCPUs (AMD EPYC).", "Together these used 6.3 vCPU-minutes."]}}